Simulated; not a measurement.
{"formula": "Hg4Te3S", "space_group": "P-4m2", "property": "plasma frequency and Fermi velocity", "method": {"name": "r²SCAN+rVV10", "program": "The DFT code and BoltzTraP2 26.3.1", "known_error": "In our tests on 28 metals, its plasma frequencies missed the measured ones by 13% in the median and were mostly too high, most of all in the magnets Fe and FeSn, at 1.7 and 2.6 times the measured."}, "caution": "Some of these results are doubtful; see the notes after them.", "structure": {"cell": {"a": 4.521, "c": 12.639}, "sites": [["Hg", "2g", 0, 0.5, 0.1328], ["Hg", "2g", 0, 0.5, 0.6036], ["Te", "1a", 0, 0, 0], ["Te", "2f", 0.5, 0.5, 0.2648], ["S", "1d", 0, 0, 0.5]], "relaxed_in": "r²SCAN+rVV10", "starting_structure": "a calculated one, made by putting other elements into a structure from the Materials Project or the Crystallography Open Database and relaxing it with the learned potential PET-OMat"}, "values": {"plasma_frequency_eV": null, "rms_fermi_velocity_1e5_m_per_s": null, "resistivity_times_mean_free_path_1e-16_ohm_m2": null}, "ground_state": {"method": "r²SCAN+rVV10", "program": "dft", "energy_above_hull_meV_per_atom": 30, "magnetic_order": "none"}, "notes_on_the_results": {"notes": ["BoltzTraP2 interpolated the bands from 9765 irreducible k-points. The sums over the Fermi surface are at 300 K, without spin–orbit coupling. The plasma frequency is Drude's, unscreened. All electrons are taken to have one mean free path λ, which isn't calculated. Correlations that make electrons heavier are left out. The figures below failed a check, so they are only a guide, and aren't given as values.", "The plasma frequency is 0.23 eV in the ab plane and 0.18 along c, with a root mean square of 0.21. The root-mean-square velocity is 3.58 × 10⁵ m/s.", "The resistivity times λ is 4300 × 10⁻¹⁶ Ω m² in the ab plane and 6400 along c, with a harmonic mean of 4800. A product of over 999 isn't given as a value, since it is only rough, and the k-mesh's noise can make it far too low.", "With under 0.02 states per eV and atom at the Fermi level the sums are unsure, since the k-meshes may miss or misjudge such small pockets of carriers. The valence and conduction bands overlap by next to nothing, if at all, so the number of carriers depends strongly on the temperature.", "A plasma frequency under 0.2 eV may be mostly the k-mesh's noise.", "The remaining notes are on the crystal's structure and ground state.", "The ground state's bands, in r²SCAN+rVV10, touch or overlap only slightly, and that functional can close a real gap."]}, "run_times": {"this_property": ["r²SCAN+rVV10 single point with band energies (8 atoms, 196 k-points, bands at 42 k-points): 28 s on 4 vCPUs (AMD EPYC).", "r²SCAN+rVV10 single point with band energies, 16 runs (8 atoms, 196 k-points): from 15 s (bands at 98 k-points) to 2.0 min (bands at 2,442 k-points) on 16 vCPUs (AMD EPYC), summing to 13 min.", "BoltzTraP2, band interpolation and Boltzmann transport, 5 runs (8 atoms, 3 bands): from 2 s (98 irreducible k-points) to 13 s (1,320 irreducible k-points) on 4 vCPUs (AMD EPYC), summing to 23 s.", "BoltzTraP2, band interpolation and Boltzmann transport, 2 runs (8 atoms, 3 bands): 55 s (3,641 irreducible k-points) and 11 min (9,765 irreducible k-points) on 32 vCPUs (AMD EPYC).", "Together these used 10 vCPU-hours."]}}